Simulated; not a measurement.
{"formula": "Sr3Mn2NbO9", "space_group": "P-3m1", "property": "relaxed structure and formation energy", "method": {"name": "r²SCAN+U (U = 1.7 eV on Mn)", "program": "dft", "known_error": "On oxides and halides with a U in our tests, it missed measured formation enthalpies by 0.03 eV per atom and volumes by 1% on average. Its competing phases and elements may have used one too. Put on one zero, their energies agreed within 0.13 meV per atom in nine of ten, but about one magnetic run in fifty ended in another state."}, "notes": ["A learned potential took the relaxation's first steps, and DFT finished it. No distortion of lower symmetry was looked for, except any that an order of spins or orbitals brings, so the crystal may be unstable against one.", "The hull is built from a list of measured and predicted phases of these elements, in the same method. Most of those were relaxed by a learned potential and then loosely by DFT, which in a few left the potential's cell as it was.", "The energies of the metals with a U, and of O₂, F₂ and Cl₂, each have a shift that is fitted to measured formation enthalpies.", "A label such as Sr1 counts that element's sites, in the structure's order.", "The formation energy is relative to fcc Sr (ferromagnetic in r²SCAN, unlike the real metal; the moments lower that metal by about 8 meV per Sr atom), Mn's fitted energy, bcc Nb and O₂'s fitted energy.", "Our list of phases has no other structure of this formula, so none was compared.", "Its gap is called direct or indirect in the zone of the magnetic cell, which is twice as large as the crystal's primitive cell and folds its bands.", "In our tests on oxides, the gap in r²SCAN with a U missed measured ones by 0.5 eV on average, and was about as often too wide as too narrow.", "r²SCAN+U can choose the wrong magnetic order, or give one to a crystal that really has none."], "structure": {"cell": {"a": 5.526, "c": 6.791}, "sites": [["Sr", "1a", 0, 0, 0], ["Sr", "2d", "1/3", "2/3", 0.3204], ["Mn", "2d", "1/3", "2/3", 0.8411], ["Nb", "1b", 0, 0, 0.5], ["O", "3e", 0.5, 0, 0], ["O", "6i", 0.1678, 0.8322, 0.6684]], "relaxed_in": "r²SCAN+U (U = 1.7 eV on Mn)", "before_relaxation": {"source": "a calculated one from the Alexandria database", "space_group": "P-3m1", "cell": {"a": 5.607, "c": 6.886}, "sites": [["Sr", "1a", 0, 0, 0], ["Sr", "2d", "1/3", "2/3", 0.3169], ["Mn", "2d", "1/3", "2/3", 0.8394], ["Nb", "1b", 0, 0, 0.5], ["O", "3e", 0.5, 0, 0], ["O", "6i", 0.1677, 0.8323, 0.6685]]}}, "values": {"formation_energy_eV_per_atom": -2.865, "energy_above_hull_meV_per_atom": 0, "band_gap_eV": 0.77, "gap_is_direct": false, "least_direct_gap_eV": 0.79, "density_g_per_cm3": 5.64, "volume_Å3_per_atom": 11.97, "magnetic_order": "antiferromagnetic", "kind_of_order_is_decided_in_this_method": true, "net_moment_μB_per_formula_unit": 0.0, "dimensions_of_bonding": 3, "is_polar": false, "nearest_neighbours_Å": {"Mn–O": 1.93, "Nb–O": 1.97, "Sr–O": 2.7}, "neighbours": {"Sr1": "12 O (6 at 2.76 and 6 at 2.77 Å) [SrO₁₂ cuboctahedron]", "Sr2": "12 O (3 at 2.70, 6 at 2.76 and 3 at 2.84 Å) [SrO₁₂ cuboctahedron]", "Mn": "6 O (3 at 1.93 and 3 at 1.97 Å) [MnO₆ octahedron]", "Nb": "6 O at 1.97 Å [NbO₆ octahedron]", "O1": "2 Mn at 1.93 Å (180° apart) and 4 Sr (2 at 2.70 and 2 at 2.76 Å)", "O2": "1 Nb at 1.97 Å, 1 Mn at 1.97 Å (Nb–O–Mn 179°) and 4 Sr (2 at 2.76, 1 at 2.77 and 1 at 2.84 Å)"}, "shortest_distances_of_other_pairs_Å": {"Sr–Mn": 3.25, "Sr–Nb": 3.4, "Mn–Mn": 3.85, "Sr–Sr": 3.86, "Mn–Nb": 3.94}, "lowest_mixture_of_other_formulas": [{"formula": "Sr2MnNbO6", "space_group": "P2_1/m", "share_of_atoms": 0.667, "formation_energy_eV_per_atom": -3.021, "structure_is_from": "the Materials Project"}, {"formula": "SrMnO3", "space_group": "C222_1", "share_of_atoms": 0.333, "formation_energy_eV_per_atom": -2.551, "structure_is_from": "the Materials Project"}], "energy_above_that_mixture_meV_per_atom": -1}, "notes_on_the_results": {"notes": ["Through its 12 O, Sr1 shares faces with 6 Sr, 6 Mn and 2 Nb, and corners with 12 Sr. Through its 12 O, Sr2 shares faces with 6 Sr, 5 Mn and 3 Nb, and corners with 12 Sr. Through its 6 O, Mn shares faces with 8 Sr, and corners with 3 Mn (Mn–O–Mn 180°) and 3 Nb. Through its 6 O, Nb shares faces with 8 Sr, and corners with 6 Mn.", "In its magnetic order, a distortion strains the crystal by up to 2.5% and shifts atoms by up to 0.06 Å, which is averaged out in the structure that is given. Before that averaging, Mn has 6 O at 1.90 to 2.08 Å.", "Occupations of the d shells' natural orbitals, out of 1 for each spin, with U = 1.7 eV on Mn: Mn, majority 0.99 × 3, 0.77, 0.43 and minority 0.27, 0.21, 0.13, 0.11 × 2."]}, "run_times": {"relaxation_and_ground_state": ["The learned potential PET-OMat, first guess at the structure, which DFT may not use (15 atoms): 8 s on 4 vCPUs (AMD EPYC).", "r²SCAN+U single point, 8 runs (15 atoms, spin-polarised): from 13 s to 41 s (both of those: 4×4×4 k-mesh) on 4 vCPUs (AMD EPYC), summing to 3.5 min.", "r²SCAN+U single point, 11 runs (spin-polarised): from 10 s (30 atoms, 72 k-points, light settings) to 56 s (60 atoms, 60 k-points, light settings) on 16 vCPUs, summing to 4.7 min.", "r²SCAN+U search for the lowest filling of the orbitals (15 atoms, 18 k-points, spin-polarised, light settings): 8 s on 4 vCPUs (AMD EPYC).", "r²SCAN+U relaxation, 3 runs (spin-polarised): from 23 s (15 atoms, 288 k-points, 6 steps) to 37 s (30 atoms, 60 k-points, 7 steps) on 16 vCPUs (AMD EPYC), summing to 91 s.", "r²SCAN+U single point (15 atoms, 144 k-points, spin-polarised, light settings): 40 s on 4 vCPUs (AMD EPYC).", "r²SCAN+U relaxation (15 atoms, 288 k-points, spin-polarised, 8 steps): 2.6 min on 16 vCPUs (AMD EPYC).", "r²SCAN+U single point with band energies, 2 runs (30 atoms, 120 k-points, spin-polarised): 44 s (bands at 47 k-points) and 74 s (bands at 135 k-points) on 16 vCPUs (AMD EPYC).", "Together these used 3.2 vCPU-hours."]}}